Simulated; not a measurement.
{"formula": "TiTaC2", "space_group": "R-3m", "property": "optical response and colour of a metal", "method": {"name": "r²SCAN", "program": "dft", "known_error": "In our tests on 21 metals, its reflectance near 633 nm missed the measured one by 4 percentage points in the median, but by 19 to 28 in copper, TiN and AuAl₂, and in an earlier test by 38 in VN."}, "notes": ["The spectrum is that of independent particles, without local fields or spin–orbit coupling. The free electrons' damping isn't calculated, but taken as 0.1 eV. The transitions between bands are smeared by 0.1 eV, and their lifetimes, which would smooth peaks and dips, are left out.", "A reflectance is a flat surface's at normal incidence, and the colour is that of its mirror reflection in daylight. They and ε are means over polarisations. The film is free-standing and has that mean ε, and the sunlight is AM1.5G. The sphere is far smaller than the wavelength, and a value for a range is a mean over photon energy. The dip is the lowest clear local minimum from 390 to 750 nm, and its place is only rough.", "The lowest plasmon is taken as the first energy at which ε₁ rises through zero with an ε₂ under 2, or under 5 if that zero is sharp. The strongest peak of energy loss can lie far higher. Over 8 eV ε₁ often grazes zero, so the plasmon can be many eV wide, and another zero could have counted. Its energy hasn't been tested against measurement."], "caution": "The crystal's structure or ground state is in some doubt; see the notes after the results.", "values": {"unscreened_plasma_energy_of_free_electrons_eV": 6.34, "least_unscreened_plasma_energy_over_polarisations_eV": 6.29, "polarisation_of_plasmon_and_onset": "none, as they are those of the mean ε", "lowest_plasmon_eV": 23.38, "interband_onset_eV": null, "reflectance_percent": {"450 nm": 38, "550 nm": 31, "633 nm": 30, "650 nm": 31}, "permittivity_at_633_nm": {"ε1": 3.3, "ε2": 7.1}, "dip_in_reflectance": {"wavelength_nm": 600, "reflectance_percent": 30}, "interband_ε2": {"0.5 eV": 14, "0.75 eV": 8.0, "1 eV": 6.4, "1.25 eV": 6.7, "1.5 eV": 7.2, "2 eV": 6.6, "3 eV": 13, "5 eV": 11}, "colour_CIELAB": {"L*": 63, "a*": 2, "b*": -8, "C*": 8}, "sunlight_absorbed_by_an_opaque_piece_percent": 47, "daylight_through_a_10_nm_film_percent": 47, "width_of_hyperbolic_range_eV": 0.0, "absorption_of_a_small_sphere_in_water_um2_per_um3": {"400 to 700 nm": 12, "700 to 1350 nm": 12}, "mean_interband_ε2_from_800_to_2500_nm": 7.7}, "structure": {"cell": {"a": 3.114, "c": 15.209}, "sites": [["Ti", "3a", 0, 0, 0], ["Ta", "3b", 0, 0, 0.5], ["C", "6c", 0, 0, 0.251]], "relaxed_in": "r²SCAN", "starting_structure": "a calculated one from the Materials Project"}, "ground_state": {"method": "r²SCAN", "program": "dft", "energy_above_hull_meV_per_atom": 10, "magnetic_order": "none"}, "notes_on_the_results": {"notes": ["The free electrons' plasma energy is 6.34 eV (6.3 across c and 6.4 along c). The mean ε₁ first rises through zero at 1.74 eV, but with an ε₂ of 7.7 that is too damped to count as a plasmon. The lowest zero that is sharp, or has little loss, is the plasmon at 23.38 eV.", "Up to 8 eV, the mean ε₂ of the transitions between bands has a local peak of 19 at 3.7 eV. It is already over 1 at 0.3 eV, the lowest energy that is looked at, so no onset is given. A clear window, in which it stays under 1 just above the plasmon, is looked for only where the plasmon lies under 5 eV.", "Between 0.5 and 5 eV, a small sphere of it in water absorbs with its most prominent peak at 1.64 eV, where its cross-section for each volume is 21 μm² per μm³ and ε is −1.8 + 7.9i for the polarisation that absorbs most. By 5 eV that cross-section has risen further, to 41. The sphere's plasmon needs ε₁ near −3.5 and a small ε₂.", "From 7.31 eV to 7.48 eV, ε₁ is negative for one polarisation and positive for another, and that is the widest of several such stretches. But to count as hyperbolic it has to be larger in size than ε₂ in both, and no such range is 0.05 eV wide. Within that stretch it comes nearest at 7.40 eV, where ε is −0.84 + 7.3i across c and 0.26 + 7.6i along c.", "The remaining notes are on the crystal's structure and ground state.", "The crystal lies 10 meV per atom above another structure of this formula, one from our own calculations in space group I4_1/amd."]}, "run_times": {"this_property": ["r²SCAN single point with independent-particle optics (4 atoms, 1,372 k-points, 25 empty bands): 15 min on 4 vCPUs (AMD EPYC)."]}}